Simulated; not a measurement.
{"series": "Guests on sites of Al at the coherent twin boundary on (1 1 1) in fcc Al", "what_changes": "the guest", "about": "These values are gathered from the members' own records, and the series may have further members that aren't given here. A pair of members is compared in the methods that have both. The methods disagree on it if two put it in opposite orders, each by more than any stated margin, and it's otherwise too close to tell if one is within that margin. Signs are counted likewise. A percentage is null where the mean size is within the margin. Agreement between methods doesn't show that they're right.", "quantities": [{"quantity": "the segregation energy on the site nearest the fault's middle, in eV", "methods_and_checks": ["Each energy is against a site far from the fault, and is negative where the fault binds the guest. r²SCAN relaxed a member in the DFT code, with plane waves and PAW, and any other functional is a single point on that structure, scaled to its own volume but for HSE06 and TASK. No segregation energy has been checked directly. The changes that they imply in an intrinsic fault's energy missed their check against four measured alloys of Cu and Ag, with 5 to 10% of solute: all fell, as measured, but the median error was 75% (8 mJ/m²), and the three of Cu fell too far."], "members": [{"member": "V on a site of Al", "note": "The two farthest sites differ by 0.058 eV, or 56% of the largest energy near the fault, so the reference is that uncertain. In PBEsol the largest moments at the main sites are 0, 0 and 0 μB, unlike r²SCAN's, so its energies are of another magnetic state. In RPBE the largest moments at the main sites are 0.33, 0 and 1.06 μB, unlike r²SCAN's, so its energies are of another magnetic state.", "r2SCAN": 0.02, "PBEsol": -0.008, "RPBE": -0.007}, {"member": "Cr on a site of Al", "note": "The two farthest sites differ by 0.034 eV, or 47% of the largest energy near the fault, so the reference is that uncertain. In PBEsol the largest moments at the main sites are 2.04, 2.02, 2.31 and 2.08 μB, unlike r²SCAN's, so its energies are of another magnetic state.", "r2SCAN": 0.033, "PBEsol": 0.031, "RPBE": 0.031}, {"member": "Mn on a site of Al", "note": "The two farthest sites differ by 0.032 eV, or 44% of the largest energy near the fault, so the reference is that uncertain. In PBEsol the largest moments at the main sites are 2.4, 2.42, 2.61 and 2.39 μB, unlike r²SCAN's, so its energies are of another magnetic state.", "r2SCAN": 0.022, "PBEsol": 0.026, "RPBE": 0.022}, {"member": "Fe on a site of Al", "note": "The two farthest sites differ by 0.027 eV, or 20% of the largest energy near the fault, so the reference is that uncertain. In PBEsol the largest moments at the main sites are 1.17, 1.27, 1.42 and 1.07 μB, unlike r²SCAN's, so its energies are of another magnetic state.", "r2SCAN": 0.013, "PBEsol": 0.036, "RPBE": 0.028}, {"member": "Co on a site of Al", "r2SCAN": 0.033, "PBEsol": 0.038, "RPBE": 0.04}], "agreement": {"margin": 0.01, "all methods": {"on_each_member's_sign": {"agree": 4, "disagree": 0, "too_close_to_tell": 1}, "on_each_pair's_order": {"agree": 3, "disagree": 0, "too_close_to_tell": 7}}, "PBEsol against r2SCAN": {"on_each_member's_sign": {"agree": 4, "disagree": 0, "too_close_to_tell": 1}, "on_each_pair's_order": {"agree": 3, "disagree": 0, "too_close_to_tell": 7}, "mean_difference": 0.0004, "mean_absolute_difference_as_percent_of_the_mean_size": 51.2, "mean_absolute_difference_in_changes_between_members_as_percent_of_their_mean_size": 205.7}, "RPBE against r2SCAN": {"on_each_member's_sign": {"agree": 4, "disagree": 0, "too_close_to_tell": 1}, "on_each_pair's_order": {"agree": 4, "disagree": 0, "too_close_to_tell": 6}, "mean_difference": -0.0014, "mean_absolute_difference_as_percent_of_the_mean_size": 42.1, "mean_absolute_difference_in_changes_between_members_as_percent_of_their_mean_size": 175.5}}}, {"quantity": "the segregation energy on the next site, 2.3 Å from the fault's middle, in eV", "methods_and_checks": ["Each energy is against a site far from the fault, and is negative where the fault binds the guest. r²SCAN relaxed a member in the DFT code, with plane waves and PAW, and any other functional is a single point on that structure, scaled to its own volume but for HSE06 and TASK. No segregation energy has been checked directly. The changes that they imply in an intrinsic fault's energy missed their check against four measured alloys of Cu and Ag, with 5 to 10% of solute: all fell, as measured, but the median error was 75% (8 mJ/m²), and the three of Cu fell too far."], "members": [{"member": "V on a site of Al", "note": "The two farthest sites differ by 0.058 eV, or 56% of the largest energy near the fault, so the reference is that uncertain. In PBEsol the largest moments at the main sites are 0, 0 and 0 μB, unlike r²SCAN's, so its energies are of another magnetic state. In RPBE the largest moments at the main sites are 0.33, 0 and 1.06 μB, unlike r²SCAN's, so its energies are of another magnetic state.", "r2SCAN": 0.103, "PBEsol": 0.181, "RPBE": 0.164}, {"member": "Cr on a site of Al", "note": "The two farthest sites differ by 0.034 eV, or 47% of the largest energy near the fault, so the reference is that uncertain. In PBEsol the largest moments at the main sites are 2.04, 2.02, 2.31 and 2.08 μB, unlike r²SCAN's, so its energies are of another magnetic state.", "r2SCAN": 0.072, "PBEsol": 0.147, "RPBE": 0.116}, {"member": "Mn on a site of Al", "note": "The two farthest sites differ by 0.032 eV, or 44% of the largest energy near the fault, so the reference is that uncertain. In PBEsol the largest moments at the main sites are 2.4, 2.42, 2.61 and 2.39 μB, unlike r²SCAN's, so its energies are of another magnetic state.", "r2SCAN": 0.073, "PBEsol": 0.151, "RPBE": 0.12}, {"member": "Fe on a site of Al", "note": "The two farthest sites differ by 0.027 eV, or 20% of the largest energy near the fault, so the reference is that uncertain. In PBEsol the largest moments at the main sites are 1.17, 1.27, 1.42 and 1.07 μB, unlike r²SCAN's, so its energies are of another magnetic state.", "r2SCAN": 0.133, "PBEsol": 0.182, "RPBE": 0.16}, {"member": "Co on a site of Al", "r2SCAN": 0.134, "PBEsol": 0.132, "RPBE": 0.127}], "agreement": {"margin": 0.01, "all methods": {"on_each_member's_sign": {"agree": 5, "disagree": 0}, "on_each_pair's_order": {"agree": 4, "disagree": 3, "too_close_to_tell": 3}}, "PBEsol against r2SCAN": {"on_each_member's_sign": {"agree": 5, "disagree": 0}, "on_each_pair's_order": {"agree": 4, "disagree": 3, "too_close_to_tell": 3}, "mean_difference": 0.0556, "mean_absolute_difference_as_percent_of_the_mean_size": 54.8, "mean_absolute_difference_in_changes_between_members_as_percent_of_their_mean_size": 102.7}, "RPBE against r2SCAN": {"on_each_member's_sign": {"agree": 5, "disagree": 0}, "on_each_pair's_order": {"agree": 5, "disagree": 1, "too_close_to_tell": 4}, "mean_difference": 0.0344, "mean_absolute_difference_as_percent_of_the_mean_size": 36.1, "mean_absolute_difference_in_changes_between_members_as_percent_of_their_mean_size": 84.8}}}]}